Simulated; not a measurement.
{"formula": "Fe2Ni3Pd4", "space_group": "C2/m", "property": "electric field gradients and quadrupole couplings", "method": {"name": "r²SCAN", "program": "our DFT code", "known_error": "In our tests on 74 crystals, none a known magnet or with a U, 83 quadrupole couplings lay typically 10% from the measured ones, but small ones can be far off, and in four salts with nearly degenerate d orbitals Fe's Mössbauer splittings were mostly 1.6 to 3 times too large."}, "notes": ["The gradients are for atoms at rest. Vzz is the tensor's principal value of largest size. A coupling is the size of eQVzz/h, for the isotope's tabulated quadrupole moment Q (Stone, IAEA, INDC(NDS)-0833, 2021). A site's number counts its element's sites in the structure's order.", "The gradients are those of the magnetic state, whose order, uneven filling of the orbitals or slight distortion can give a site a gradient or an asymmetry that the structure's symmetry forbids. Where it makes a site's atoms differ, the largest is given. An NQR line leaves out the hyperfine field of that order, which would split it.", "The remaining notes are on the crystal's structure and ground state.", "r²SCAN puts the magnetic metals Cr, Fe and Co too low in energy beside many of their compounds, so one that has been made can seem unstable, most of all where that element is among its competing phases.", "r²SCAN can give a metal moments that are too large, or that the real one lacks, and can choose the wrong order."], "caution": "Some of these results are doubtful; see the notes after them.", "structure": {"cell": {"a": 13.476, "b": 2.721, "c": 7.643, "beta": 123.31}, "sites": [["Fe", "4i", 0.3367, 0, 0.0079], ["Ni", "2a", 0, 0, 0], ["Ni", "4i", 0.1216, 0, 0.6887], ["Pd", "4i", 0.2195, 0, 0.3174], ["Pd", "4i", 0.453, 0, 0.6618]], "relaxed_in": "r²SCAN", "starting_structure": "a calculated one from the Alexandria database"}, "values": {"sites": {"Fe": {"Vzz_1e21_V_per_m2": 1.44, "asymmetry": 0.53}, "Ni1": {"Vzz_1e21_V_per_m2": -3.5, "asymmetry": 0.51, "Vzz_axis": "at 64° to its shortest bond (to Pd)", "isotope": "61Ni", "quadrupole_coupling_size_MHz": 13.7, "highest_NQR_line_MHz": 7.13}, "Ni2": {"Vzz_1e21_V_per_m2": 2.29, "asymmetry": 0.23, "Vzz_axis": "towards a neighbouring Fe", "isotope": "61Ni", "quadrupole_coupling_size_MHz": 8.98, "highest_NQR_line_MHz": 4.53}, "Pd1": {"Vzz_1e21_V_per_m2": 3.49, "asymmetry": 0.02, "isotope": "105Pd", "quadrupole_coupling_size_MHz": 55.7, "highest_NQR_line_MHz": 16.7}, "Pd2": {"Vzz_1e21_V_per_m2": -2.58, "asymmetry": 0.39, "isotope": "105Pd", "quadrupole_coupling_size_MHz": 41.1, "highest_NQR_line_MHz": 12.0}}}, "ground_state": {"method": "r²SCAN", "program": "our DFT code", "energy_above_hull_meV_per_atom": 95, "magnetic_order": "ferromagnetic"}, "notes_on_the_results": {"notes": ["By Löwdin's projections, Ni1's d orbitals hold 8.80 electrons, and dxy + dx²−y² − (dxz + dyz)/2 − dz² is −0.08, with z along the axis of Vzz; Ni2's d orbitals hold 8.76 electrons, and dxy + dx²−y² − (dxz + dyz)/2 − dz² is +0.04, with z along the axis of Vzz. These counts move charge from anions to cations, so they compare only between sites with like neighbours, and to about 0.03 electron. A positive imbalance makes Vzz more positive, but uneven p orbitals, which aren't counted, often outweigh it.", "The gradient at Pd1 and Pd2 is what is left of large parts that cancel. In our repeats of gradients over 0.3 × 10²¹ V/m² that passed our other checks, our DFT code's and VASP's sizes differed by over a quarter at 3 of 36 sites of Pd and 12 of 55 of Pt.", "The gradient at Ni1 and Ni2 is less sure than the known error says. In our repeats of gradients over 0.3 × 10²¹ V/m² that passed our other checks, our DFT code's and VASP's sizes differed by over a quarter at 17 of 48 sites of Ni and 12 of 44 of Ir, against 4% of all others.", "At Fe, Pd1 and Pd2, a coarser mesh of k-points may change the gradient by up to a quarter, or by 0.04 × 10²¹ V/m² where it is small."]}, "run_times": {"this_property": ["Our DFT code, r²SCAN single point with electric field gradients, 2 runs (9 atoms, spin-polarised): 4.0 min (1,728 k-points) and 7.4 min (3,456 k-points) on 16 vCPUs (Intel Xeon).", "Our DFT code, r²SCAN single point (9 atoms, 875 k-points, spin-polarised): 1.8 min on 16 vCPUs (Intel Xeon).", "Together these used 3.5 vCPU-hours."]}}